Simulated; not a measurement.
{"fragment": "Ni(dmap)", "formula": "NiC5H12NO", "covered_by": "Si*, 20 in the cell, or 13.0 a nm²", "abbreviations": {"dmap": "1-dimethylamino-2-propoxide, C5H12NO"}, "face": "NiSi(111)", "about": "Part of a network of reactions for the thermal atomic layer deposition of NiSi on itself. The slab was cut from the crystal at rev-vdW-DF2's lattice (a = 5.156, b = 3.364, c = 5.600 Å), and is 8.2 Å thick, with its lowest 57% of atoms held and Ni and Si outermost. In rev-vdW-DF2 it had the lowest surface energy, by only 1 to 3%, of 39 endings of 9 low-index faces that aren't polar, each in its smallest cell, at chemical potentials midway between those of the film's equilibria with its two neighbouring solids. In rev-vdW-DF2's tests of this slab with Cl, CO and an adatom, a finer k-mesh than the energies' moved an energy of adsorption by up to 0.01 eV (0.8%), a wider cell (where the site was the same) by 0.009 eV (0.7%), and more held layers by 0.03 eV (2.3%), where the percentages are of those energies' mean size.", "method": "Plane-wave PAW DFT in our DFT code. rev-vdW-DF2 made the structures and vibrations, from starts that learned potentials proposed, and r²SCAN+rVV10, optB88-vdW and RPBE are single points on those structures. optB88-vdW is close kin to rev-vdW-DF2, so their agreement shows little. RPBE has no dispersion, so it binds large fragments too weakly, to the slab and to each other. A star marks what is adsorbed. Energies are electronic, with no zero-point energy unless they say so. PET-MAD ran with D3 dispersion. The slab is Ni56Si64, with its lowest 68 atoms held, in a cell of 1.54 nm² by 30 Å, with a dipole correction. Its k-mesh is 2×2 shifted for structures and 3×3 shifted for energies, which are extrapolated from a Gaussian smearing of 0.2 eV. Each energy had a search for lower electronic states. rev-vdW-DF2's also tested for a magnet, and the other methods have spin only where it found one. In a bond or a structure the slab's atoms are marked (s) and the layer's (l), and z is from the slab's highest atom under the layer alone. Atoms count as bonded within 1.22 times the sum of their covalent radii plus 0.1 Å, and hollows of different stacking aren't told apart. Wavenumbers are with the slab held still, so by the reduced mass the stretch of a bond to one of its atoms is too low, by up to about half where that atom is much the lighter. The layer is held still too, so the stretch of a heavy atom's bond to one of its light atoms can be several times too low. The layer serves as the surface. Its atoms stay near their places in the lowest arrangement found in which all touch the slab, and none of the slab's moves by over about 1.8 Å. Each energy is taken against that layer alone. Whatever the equation names is added to the whole layer. Whether such a layer would form, or last at a process's temperature, isn't tested here.", "the_layer_alone_in_rev-vdW-DF2": {"copies_by_their_bonds": {"Si to 2 Si": 5, "Si to 1 Ni and 1 Si": 5, "Si to 1 Ni and 2 Si": 4, "Si to 2 Ni and 1 Si": 3, "Si to 1 Si": 2, "Si to 1 Ni and 3 Si": 1}, "contacts_of_bonding_length_between_copies": {"Si–Si": 28}}, "known_errors": ["Against 9 binding energies of H, O and small molecules on Ru, Rh and Ir, derived from measurements, the mean absolute error was 0.33 eV (29% of the mean size) in rev-vdW-DF2, 0.49 (43%) in r²SCAN+rVV10, 0.33 (29%) in optB88-vdW and 0.29 (25%) in RPBE. In rev-vdW-DF2, all of them were too strong. RPBE's error is mostly that of NH₃ and two alkanes, which it binds too weakly or not at all. In rev-vdW-DF2, 7 differences between them of over 0.2 eV (0.61 on average) were 25% off, and 100% had the right sign. So rev-vdW-DF2 missed our pass mark (0.2 eV and 25%, with differences under 50% off and 85% right in sign). Trends between faces are barely tested. No measured case had a halogen, a precursor or a large ligand, or was on Mo or a compound.", "In all 26 whole reactions that were checked against tabulated enthalpies (of metal halides, carbonyls and RuO₄), all four methods put the way from the gaseous precursor to the film too far uphill, by a mean 1.6 to 1.9 eV a molecule (47% to 57% of the mean size). Their spread doesn't show this error, and how it's shared among the steps is unknown.", "That check is of clean faces. Among spectators only two values were checked, water's binding among O on Ru and CO's barrier to burning among O on Rh (with 0.44 of a layer, against the measured 0.5), and the mean absolute error was 0.18 eV (20% of the mean size) in rev-vdW-DF2, 0.33 (37%) in r²SCAN+rVV10, 0.18 (21%) in optB88-vdW and 0.27 (30%) in RPBE. These are too few for a pass.", "A lower arrangement may exist. A fragment that is no step's reactant has seldom had such a start.", "Of 161 random states and tops on covered faces, a search twice as long from another seed found one lower by over 0.1 eV for 29 (18%), by 1.12 eV at most, and only a higher one for 25. It found one for 1 of the 2 that had none.", "In 14 random cases with no spin in the narrower cells, VASP's r²SCAN+rVV10 gave the saddles' heights over their two ends within 0.008 eV of this program's on average (1.0% of their mean size), and 0.04 eV at worst."], "search": "The learned potential PET-MAD relaxed 112 starts, and then 96 changes to the lowest. Another learned potential relaxed the lowest again, with more starts. DFT relaxed 4 of the proposed structures.", "reaction": "Ni(solid) + 5 CH4(g) + H2O(g) + NH3(g) → Ni(dmap)* + 6.5 H2(g)", "its_energy_eV": {"covered": {"r²SCAN+rVV10": 1.99, "optB88-vdW": 1.49, "RPBE": 3.88, "signs": "agree"}, "clean": {"rev-vdW-DF2": 1.55, "r²SCAN+rVV10": 1.8, "optB88-vdW": 1.4, "RPBE": 3.9}}, "rise_from_the_clean_face_eV": {"r²SCAN+rVV10": 0.19, "optB88-vdW": 0.09, "RPBE": -0.02, "signs": "too near zero to tell"}, "in_rev-vdW-DF2": {"bonded": "Ni to 4 Si; O to 1 Si", "bonded_on_the_clean_face": "Ni to 2 Ni and 3 Si; O to 1 Si", "bonds_to_the_slab_Å": {"Ni1–Si(l)": [2.22, 2.22, 2.25, 2.27], "O8–Si(l)": [1.68]}, "own_bonds_Å": {"C2–C6": 1.52, "C6–O8": 1.43, "C6–C9": 1.53, "Ni1–N12": 2.1, "C9–N12": 1.49, "N12–C13": 1.48, "N12–C17": 1.48}, "bader_charge_e": -1.05, "bader_charges_e": {"Ni1": -0.33, "C2": 0.04, "C6": 0.51, "O8": -1.33, "C9": 0.29, "N12": -0.93, "C13": 0.29, "C17": 0.3}, "work_function_eV": {"the_layer_alone": 4.51, "with_it": 3.74}}, "notes": ["Some of the clean face's values are from a cell of another width."], "doubts": ["Some of these results are doubtful; see the notes after them."], "notes_on_the_results": {"doubts": ["Ni(dmap)* moves an atom of the slab or the layer by 0.88 Å, so it doesn't simply lie on the face as that was cut."]}, "run_times": ["a search for a fragment's layers with the learned potential PET-MAD (148 atoms): 4,664 s on 16 vCPUs (AMD EPYC).", "anneals by molecular dynamics, and relaxations with a learned potential, and not DFT (140 atoms): 184 s on one shared H100.", "relaxations with a learned potential, and not DFT, 2 runs (140 to 160 atoms): 2 to 41 s each on one shared H100.", "rev-vdW-DF2 relaxation of a slab in our DFT code, 9 runs (140 to 160 atoms): 226 to 1,373 s each on 16 vCPUs (AMD EPYC, Intel Xeon).", "rev-vdW-DF2 single point on a slab in our DFT code, with a search for lower electronic states, 3 runs (140 atoms): 132 to 798 s each on 16 vCPUs (AMD EPYC, Intel Xeon).", "a search for a fragment's poses with the learned potential PET-MAD (160 atoms): 1,334 s on 16 vCPUs (AMD EPYC).", "r²SCAN+rVV10 single point on a slab in our DFT code, with a search for lower electronic states, 2 runs (140 to 160 atoms): 485 to 578 s each on 16 vCPUs (Intel Xeon).", "optB88-vdW single point on a slab in our DFT code, with a search for lower electronic states, 2 runs (140 to 160 atoms): 92 to 184 s each on 16 vCPUs (AMD EPYC, Intel Xeon).", "RPBE single point on a slab in our DFT code, with a search for lower electronic states, 2 runs (140 to 160 atoms): 105 to 193 s each on 16 vCPUs (Intel Xeon).", "a run of our DFT code that needed more memory (160 atoms): 1,495 s on 16 vCPUs (Intel Xeon).", "rev-vdW-DF2 single point on a slab in our DFT code, with a search for lower electronic states (160 atoms): 778 s on 32 vCPUs (Intel Xeon).", "rev-vdW-DF2 force constants of an adsorbate by finite differences in our DFT code, 4 runs (160 atoms): 1,301 to 3,488 s each on 16 vCPUs (AMD EPYC, Intel Xeon)."]}